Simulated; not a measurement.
{"formula": "LaMnNi4", "space_group": "Cmmm", "property": "magnetic moments under pressure", "method": {"name": "r²SCAN, from cells of slightly less and more volume with the shape and atoms relaxed, at 0 K", "program": "dft", "known_error": "In our tests of r²SCAN on three strongly magnetic metals, the net moment's fall with pressure was within 12% of the measured one in two of them, but three times too small in YFe₂, and in 29 crystals whose d ln m/d ln V was 1 or more, another meta-GGA found no magnetic order in half, and typically differed by a factor of two in the rest."}, "notes": ["The remaining notes are on the crystal's structure and ground state.", "r²SCAN can give a metal moments that are too large, or that the real one lacks, and can choose the wrong order."], "structure": {"cell": {"a": 5.062, "b": 8.678, "c": 4.034}, "sites": [["La", "2a", 0, 0, 0], ["Mn", "2c", 0.5, 0, 0.5], ["Ni", "4f", 0.25, 0.25, 0.5], ["Ni", "4i", 0, 0.3231, 0]], "relaxed_in": "r²SCAN", "starting_structure": "a guess, made by putting other elements into another crystal's structure, and relaxing or resizing it with learned potentials"}, "values": {"log_moment_slope_with_log_volume": 0.58, "hydrostatic_bulk_modulus_GPa": 127}, "ground_state": {"method": "r²SCAN", "program": "dft", "energy_above_hull_meV_per_atom": 19, "magnetic_order": "ferromagnetic"}, "notes_on_the_results": {"notes": ["With 2% less and more volume (steps of 0.02 in ln V), and the shape and atoms relaxed, in the same magnetic order, the pressure changes by +2.66 and −2.43 GPa, which is a bulk modulus of 127 GPa. Each 1% of volume changes a by 0.34%, b by 0.37% and c by 0.28%.", "The integral of the spin density's size, which is 1.04 μB per atom, changes by −1.17% when squeezed and by +1.17% when stretched, so d ln m/d ln V is 0.58. The net moment changes by −0.049 and +0.048 μB per formula unit."]}, "run_times": {"this_property": ["r²SCAN relaxation in a fixed cell, 6 runs (6 atoms, 960 k-points, spin-polarised): from 14 s (1 step) to 68 s (3 steps) on 16 vCPUs, summing to 2.5 min."]}}